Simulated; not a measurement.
{"formula": "Ca4Ti4O11", "space_group": "P1", "property": "phonon spectrum", "method": {"name": "harmonic phonons by finite displacements in r²SCAN+U", "program": "The DFT code for the forces and phonopy 4.13 for the interpolation, with our own scripts for the force constants and sums", "known_error": "In our tests of r²SCAN on magnetic insulators, mostly with a U, the highest optical frequency at Γ, without any longitudinal shift, was typically 1% from the measured one and at worst 35% (17 crystals), and the entropy, which lacks the spins' part, up to 22% too low (4)."}, "notes": ["The force constants are from frozen waves at 8 distinct wavevectors, on a superlattice that is at least 10 Å across.", "The sums over the modes are given whether or not the crystal survives to each temperature, and leave out anharmonicity, thermal expansion and the spins' part.", "An instability between the calculated wavevectors could be missed, as could a weak one to a uniform strain.", "The Debye temperature is that of a Debye spectrum with the same mean frequency, and can lie far from the usual one, which rests on the sound waves.", "Wavevectors q are in the reciprocal axes of the conventional cell.", "The remaining notes are on the crystal's structure and ground state.", "r²SCAN+U can choose the wrong magnetic order, or give one to a crystal that really has none.", "A U can give moments to a compound with one d electron that really has none, as it does the metal SrVO₃, and VO₂, whose ions really pair."], "caution": "Some of these results are doubtful; see the notes after them.", "values": {"has_imaginary_modes": false, "highest_frequency_cm-1": 794, "optical_frequencies_at_gamma_cm-1": [96, 120, 129, 141, 146, 151, 158, 164, 173, 177, 183, 188, 195, 205, 212, 217, 225, 228, 237, 241, 249, 259, 266, 284, 289, 297, 308, 318, 319, 328, 346, 358, 366, 383, 396, 406, 420, 422, 459, 463, 469, 472, 482, 496, 504, 510, 517, 522, 536, 553, 602, 666, 717, 782], "frequencies_at_zone_boundary_cm-1": {"q = (0, 0, 1/2)": [74, 78, 101, 109, 120, 131, 140, 155, 160, 164, 169, 178, 184, 186, 192, 201, 202, 209, 228, 230, 239, 247, 247, 257, 268, 279, 289, 305, 310, 313, 316, 334, 337, 344, 362, 368, 385, 398, 409, 429, 445, 457, 464, 471, 476, 497, 498, 505, 510, 516, 518, 530, 601, 640, 683, 715, 780], "q = (1/2, 1/2, 0)": [83, 94, 107, 116, 124, 126, 138, 139, 153, 156, 160, 171, 174, 178, 185, 201, 203, 208, 213, 224, 245, 252, 252, 260, 266, 270, 289, 297, 301, 314, 328, 328, 333, 344, 360, 364, 372, 387, 414, 430, 438, 460, 465, 478, 487, 493, 504, 514, 517, 528, 538, 557, 567, 643, 676, 749, 756], "q = (0, 1/2, 1/2)": [83, 101, 117, 117, 128, 132, 139, 141, 155, 163, 174, 178, 197, 206, 215, 221, 225, 237, 242, 252, 264, 270, 281, 288, 290, 295, 297, 315, 322, 325, 330, 334, 341, 343, 358, 362, 375, 385, 393, 405, 417, 424, 457, 470, 479, 493, 502, 507, 512, 517, 520, 534, 590, 652, 713, 762, 765], "q = (1/2, 0, 0)": [91, 113, 118, 120, 127, 136, 142, 150, 154, 159, 168, 180, 184, 192, 203, 209, 213, 216, 226, 230, 241, 252, 262, 262, 267, 285, 294, 309, 312, 323, 327, 333, 347, 351, 366, 377, 382, 385, 388, 412, 419, 427, 467, 481, 490, 497, 504, 510, 518, 519, 528, 539, 587, 640, 712, 756, 770], "q = (1/2, 0, 1/2)": [93, 102, 112, 118, 128, 131, 145, 148, 159, 165, 168, 174, 186, 193, 207, 214, 218, 225, 236, 240, 257, 265, 284, 290, 294, 296, 299, 309, 314, 326, 335, 340, 350, 351, 365, 369, 381, 383, 389, 399, 406, 417, 467, 472, 485, 494, 504, 509, 514, 521, 525, 536, 596, 654, 729, 754, 771], "q = (0, 1/2, 0)": [96, 107, 115, 128, 132, 136, 142, 146, 150, 164, 169, 173, 188, 193, 204, 210, 215, 226, 230, 239, 245, 248, 260, 274, 281, 290, 297, 307, 312, 318, 326, 335, 346, 349, 359, 366, 379, 390, 403, 405, 415, 436, 465, 475, 485, 498, 501, 506, 511, 518, 525, 535, 579, 638, 697, 762, 765], "q = (1/2, 1/2, 1/2)": [100, 109, 116, 119, 126, 129, 135, 145, 146, 148, 162, 165, 172, 181, 192, 210, 213, 224, 230, 238, 241, 247, 258, 263, 272, 288, 309, 314, 318, 324, 326, 331, 346, 364, 369, 380, 382, 394, 406, 412, 421, 426, 465, 472, 476, 490, 504, 516, 519, 536, 539, 546, 574, 654, 698, 745, 752]}, "dispersion_cm-1": {"(ζ, 0, 0)": {"ζ = 0": [0, 0, 0, 96, 120, 129, 141, 146, 151, 158, 164, 173, 177, 183, 188, 195, 205, 212, 217, 225, 228, 237, 241, 249, 259, 266, 284, 289, 297, 308, 318, 319, 328, 346, 358, 366, 383, 396, 406, 420, 422, 459, 463, 469, 472, 482, 496, 503, 510, 517, 522, 536, 553, 602, 666, 717, 782], "ζ = 1/4*": [57, 69, 113, 123, 126, 141, 148, 153, 156, 160, 168, 176, 180, 186, 191, 199, 205, 213, 219, 230, 235, 239, 251, 257, 273, 279, 296, 301, 310, 314, 321, 329, 344, 347, 355, 363, 384, 394, 398, 411, 429, 439, 450, 469, 478, 488, 497, 510, 514, 521, 529, 547, 560, 611, 688, 729, 791], "ζ = 1/2": [91, 113, 118, 120, 127, 136, 142, 150, 154, 159, 168, 180, 184, 192, 203, 209, 213, 216, 226, 230, 241, 252, 262, 262, 267, 285, 294, 309, 312, 323, 327, 333, 347, 351, 366, 377, 382, 385, 388, 412, 419, 427, 467, 481, 490, 497, 504, 510, 518, 519, 528, 539, 587, 640, 712, 756, 770]}, "(0, ζ, 0)": {"ζ = 0": [0, 0, 0, 96, 120, 129, 141, 146, 151, 158, 164, 173, 177, 183, 188, 195, 205, 212, 217, 225, 228, 237, 241, 249, 259, 266, 284, 289, 297, 308, 318, 319, 328, 346, 358, 366, 383, 396, 406, 420, 422, 459, 463, 469, 472, 482, 496, 503, 510, 517, 522, 536, 553, 602, 666, 717, 782], "ζ = 1/4*": [60, 71, 93, 125, 133, 138, 146, 152, 158, 163, 168, 175, 184, 189, 196, 204, 208, 215, 220, 225, 240, 245, 254, 265, 272, 283, 293, 296, 302, 313, 324, 331, 338, 347, 356, 375, 385, 391, 399, 411, 425, 432, 448, 466, 485, 490, 500, 503, 512, 519, 524, 544, 558, 612, 680, 726, 792], "ζ = 1/2": [96, 107, 115, 128, 132, 136, 142, 146, 150, 164, 169, 173, 188, 193, 204, 210, 215, 226, 230, 239, 245, 248, 260, 274, 281, 290, 297, 307, 312, 318, 326, 335, 346, 349, 359, 366, 379, 390, 403, 405, 415, 436, 465, 475, 485, 498, 501, 506, 511, 518, 525, 535, 579, 638, 697, 762, 765]}, "(0, 0, ζ)": {"ζ = 0": [0, 0, 0, 96, 120, 129, 141, 146, 151, 158, 164, 173, 177, 183, 188, 195, 205, 212, 217, 225, 228, 237, 241, 249, 259, 266, 284, 289, 297, 308, 318, 319, 328, 346, 358, 366, 383, 396, 406, 420, 422, 459, 463, 469, 472, 482, 496, 503, 510, 517, 522, 536, 553, 602, 666, 717, 782], "ζ = 1/4*": [48, 51, 83, 99, 115, 129, 138, 145, 154, 162, 170, 178, 184, 191, 193, 202, 205, 212, 222, 227, 235, 242, 249, 257, 260, 276, 285, 298, 307, 313, 319, 328, 340, 348, 356, 374, 385, 398, 407, 413, 426, 456, 466, 469, 473, 486, 497, 502, 512, 517, 526, 534, 568, 602, 673, 731, 781], "ζ = 1/2": [74, 78, 101, 109, 120, 131, 140, 155, 160, 164, 169, 178, 184, 186, 192, 201, 202, 209, 228, 230, 239, 247, 247, 257, 268, 279, 289, 305, 310, 313, 316, 334, 337, 344, 362, 368, 385, 398, 409, 429, 445, 457, 464, 471, 476, 497, 498, 505, 510, 516, 518, 530, 601, 640, 683, 715, 780]}}, "density_of_states": {"bin_width_cm-1": 40, "percent_of_modes": [0, 1, 5, 10, 9, 10, 8, 9, 8, 7, 5, 4, 9, 5, 2, 1, 1, 2, 2, 2]}, "mean_frequency_cm-1": 335, "mean_frequency_by_element_cm-1": {"Ca": 200, "Ti": 300, "O": 397}, "debye_temperature_of_the_mean_frequency_K": 642, "widest_gap_cm-1": 10, "branch_groups": [{"branches": 54, "range_cm-1": [0, 656], "kinetic_energy_percent": {"O": 56, "Ca": 22, "Ti": 22}}, {"branches": 3, "range_cm-1": [666, 794], "kinetic_energy_percent": {"O": 94}}], "zero_point_energy_meV_per_atom": 62.3, "vibrational_free_energy_meV_per_atom": {"50 K": 62, "100 K": 61, "200 K": 53, "298 K": 36, "600 K": -50, "1000 K": -221}, "vibrational_entropy_J_per_K_mol_atoms": {"50 K": 0.8, "100 K": 4.0, "200 K": 12.2, "298 K": 19.4, "600 K": 34.7, "1000 K": 46.9}, "isochoric_heat_capacity_J_per_K_mol_atoms": {"50 K": 2.2, "100 K": 7.8, "200 K": 15.9, "298 K": 19.7, "600 K": 23.4, "1000 K": 24.4}, "isochoric_specific_heat_at_298_K_J_per_g_K": 0.711, "mean_on_site_force_constant_N_per_m": {"Ca": 112, "Ti": 309, "O": 175}, "rms_displacement_along_one_axis_at_298_K_Å": null, "rms_displacement_along_one_axis_at_0_K_Å": null, "rms_displacement_by_axis_at_298_K_Å": null}, "structure": {"cell": {"a": 5.393, "b": 5.496, "c": 7.633, "alpha": 90.22, "beta": 89.75, "gamma": 89.49}, "sites": [["Ca", "1a", 0, 0, 0], ["Ca", "1a", 0.0031, 0.0813, 0.4979], ["Ca", "1a", 0.5035, 0.5955, 0.5013], ["Ca", "1a", 0.5254, 0.4969, 0.0164], ["Ti", "1a", 0.0113, 0.5401, 0.2525], ["Ti", "1a", 0.5027, 0.0454, 0.2566], ["Ti", "1a", 0.5133, 0.0267, 0.7624], ["Ti", "1a", 1.0036, 0.5455, 0.7553], ["O", "1a", 0.0938, 0.5572, 1.0036], ["O", "1a", 0.2087, 0.8582, 0.7125], ["O", "1a", 0.2222, 0.8359, 0.2923], ["O", "1a", 0.3064, 0.3403, 0.2975], ["O", "1a", 0.4209, 0.0756, 1.006], ["O", "1a", 0.5762, 0.0324, 0.5051], ["O", "1a", 0.6939, 0.7461, 0.7983], ["O", "1a", 0.7229, 0.7589, 0.2169], ["O", "1a", 0.7782, 0.2506, 0.7956], ["O", "1a", 0.8033, 0.2558, 0.2133], ["O", "1a", 0.9403, 0.5215, 0.5028]], "relaxed_in": "r²SCAN+U (U = 1.4 eV on Ti)", "starting_structure": "a calculated one from the Open Quantum Materials Database"}, "ground_state": {"method": "r²SCAN+U", "program": "dft", "energy_above_hull_meV_per_atom": 72, "magnetic_order": "antiferromagnetic"}, "notes_on_the_results": {"notes": ["With so small a gap the electrons are smeared by 0.15 eV, as a metal's are, which can put some of them across it.", "The band gap in r²SCAN+U is too small for Born charges, so the LO–TO splitting is left out near Γ, and the top of each band of modes may be too low. So may the highest frequency, and any gap between the bands may be too wide or not be real.", "No mode is imaginary at the wavevectors that were calculated. Between them the interpolation dips to 8i cm⁻¹ in a few modes, which is probably its own error.", "The zone's boundary is listed only where a wave doubles the cell. The softest mode there has 68% of its kinetic energy on Ti and 27% on Ca. Ti moves furthest.", "The displacements are unsettled and may be far off, and the sums at 50 to 200 K are less sure than the rest, since they rest on the longest waves, which the interpolation makes too soft.", "The forces are those of its calculated antiferromagnetic order at 0 K.", "The dispersion's lines are in the reciprocal axes of the conventional cell, and run from Γ up to the wave that doubles the primitive cell. A point with * is interpolated, which is least sure for the lowest branches, and can make a real mode imaginary. Here the interpolation may well make the lowest modes too soft. Without the LO–TO splitting, its longitudinal modes may be too low at ζ = 0, and any interpolated point is less sure."]}, "run_times": {"this_property": ["r²SCAN+U single point, 514 runs (spin-polarised): from 79 s (38 atoms, 96 k-points) to 11 min (76 atoms, 48 k-points) on 16 vCPUs, summing to 34 h.", "phonopy, phonon spectrum and thermal properties from given force constants (19 atoms): 3 s on 4 vCPUs (AMD EPYC).", "phonopy, phonon density of states from given force constants (19 atoms): 2 s on 4 vCPUs (AMD EPYC).", "phonopy, phonon dispersion from given force constants (19 atoms): 1 s on 4 vCPUs (AMD EPYC).", "Together these used 548 vCPU-hours."]}}